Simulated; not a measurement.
{"formula": "Y4Co4In", "space_group": "C2/m", "property": "relaxed structure and formation energy", "method": {"name": "r²SCAN", "program": "dft", "known_error": "On magnetic metals in our tests, it missed measured formation enthalpies by 0.08 eV per atom and volumes by 2% on average. Its competing phases and elements may have used any of our builds. Put on one zero, their energies agreed within 0.13 meV per atom in nine of ten, but about one magnetic run in fifty ended in another state."}, "notes": ["A learned potential took the relaxation's first steps, and DFT finished it. No distortion of lower symmetry was looked for, except any that an order of spins or orbitals brings, so the crystal may be unstable against one.", "The hull is built from a list of measured and predicted phases of these elements, in the same method. Most of those were relaxed by a learned potential and then loosely by DFT, which in a few left the potential's cell as it was.", "In our tests the cohesive energies of 22 transition metals missed by 0.4 eV per atom on average, and a compound carries its elements' errors in proportion.", "The states at the Fermi level are averaged over about 0.1 eV.", "A label such as Y1 counts that element's sites, in the structure's order.", "The formation energy is relative to hcp Y (ferromagnetic in r²SCAN, unlike the real metal; the moments lower that metal by about 40 meV per Y atom), ferromagnetic fcc Co (lower in r²SCAN than its usual form) and tetragonal In.", "Our list of phases has no other structure of this formula, so none was compared.", "r²SCAN puts the magnetic metals Cr, Fe and Co too low in energy beside many of their compounds, so one that has been made can seem unstable, most of all where that element is among its competing phases. In our tests, the formation energies of CoSb, Co₂P, Zr₂Co, HfCo₂, FeGe, FeSi and Cr₃Si lay about 0.1 to 0.2 eV per atom above measured ones, but those of Pt's alloys with Cr or Fe (CrPt₃, FePt, FePt₃ and Fe₃Pt) lay about as far below.", "r²SCAN can give a metal moments that are too large, or that the real one lacks, and can choose the wrong order."], "structure": {"cell": {"a": 10.14, "b": 4.276, "c": 9.121, "beta": 111.47}, "sites": [["Y", "4i", 0.1096, 0, 0.3876], ["Y", "4i", 0.2463, 0, 0.8378], ["Co", "4i", 0.4137, 0, 0.3831], ["Co", "4i", 0.4605, 0, 0.1628], ["In", "2a", 0, 0, 0]], "relaxed_in": "r²SCAN", "before_relaxation": {"source": "a guess, made by putting other elements into another crystal's structure, and relaxing or resizing it with learned potentials", "space_group": "C2/m", "cell": {"a": 10.227, "b": 4.213, "c": 9.028, "beta": 110.2}, "sites": [["Y", "4i", 0.1092, 0, 0.387], ["Y", "4i", 0.2454, 0, 0.8393], ["Co", "4i", 0.4134, 0, 0.3842], ["Co", "4i", 0.4564, 0, 0.1614], ["In", "2a", 0, 0, 0]]}}, "values": {"formation_energy_eV_per_atom": -0.177, "energy_above_hull_meV_per_atom": 91, "cohesive_energy_eV_per_atom": 4.38, "band_gap_eV": 0.0, "states_at_fermi_level_per_eV_per_atom": 0.56, "unenhanced_sommerfeld_coefficient_mJ_per_K2_per_mol_of_atoms": 1.32, "density_g_per_cm3": 6.37, "volume_Å3_per_atom": 20.45, "magnetic_order": "antiferromagnetic", "kind_of_order_is_decided_in_this_method": true, "net_moment_μB_per_formula_unit": 0.0, "dimensions_of_bonding": 3, "is_polar": false, "nearest_neighbours_Å": {"Co–Co": 2.21, "Co–In": 2.72, "Y–Co": 2.91}, "neighbours": {"Y1": "7 Co at 2.91 to 3.10 Å, 1 In at 3.30 Å and 6 Y at 3.44 to 3.62 Å", "Y2": "6 Co (1 at 2.97, 3 at 2.98 and 2 at 2.99 Å), 3 In (2 at 3.25 and 1 at 3.34 Å) and 5 Y (1 at 3.44, 2 at 3.62 and 2 at 3.63 Å)", "Co1": "2 Co at 2.21 and 2.23 Å (121° apart) and 7 Y at 2.91 to 3.10 Å", "Co2": "1 Co at 2.23 Å, 2 In at 2.72 Å and 6 Y (3 at 2.97, 1 at 2.98 and 2 at 2.99 Å)", "In": "4 Co at 2.72 Å and 8 Y (4 at 3.25, 2 at 3.30 and 2 at 3.34 Å)"}, "lowest_mixture_of_other_formulas": [{"formula": "Y3Co8", "space_group": "Im-3m", "share_of_atoms": 0.562, "formation_energy_eV_per_atom": -0.14, "structure_is_by_analogy": true}, {"formula": "Y8CoIn3", "space_group": "P6_3mc", "share_of_atoms": 0.427, "formation_energy_eV_per_atom": -0.428, "structure_is_from": "the Materials Project"}, {"formula": "Y3In2", "space_group": "I4/mcm", "share_of_atoms": 0.011, "formation_energy_eV_per_atom": -0.592, "structure_is_by_analogy": true}], "energy_above_that_mixture_meV_per_atom": 91}, "notes_on_the_results": {"notes": ["The relaxed crystal is itself among the listed phases, one built by analogy with a form of Y₄Co₄Ga."]}, "run_times": {"relaxation_and_ground_state": ["The learned potential PET-OMat, first guess at the structure, which DFT may not use (9 atoms): 11 s on 4 vCPUs (Intel Xeon).", "r²SCAN single point, 2 runs (9 atoms): 16 s (240 k-points, light settings) and 18 s (64 k-points, spin-polarised) on 4 vCPUs (AMD EPYC).", "r²SCAN single point, 29 runs (spin-polarised): from 11 s (9 atoms, 240 k-points, light settings) to 68 s (18 atoms, 144 k-points, light settings) on 16 vCPUs, summing to 11 min.", "r²SCAN relaxation, 3 runs (spin-polarised): from 33 s (9 atoms, 240 k-points, 7 steps) to 41 s (18 atoms, 120 k-points, 6 steps) on 16 vCPUs (AMD EPYC), summing to 1.8 min.", "r²SCAN single point (9 atoms, 240 k-points, spin-polarised, light settings): 2.9 min on 16 vCPUs (AMD EPYC).", "r²SCAN single point with band energies (18 atoms, 240 k-points, bands at 198 k-points, spin-polarised): 64 s on 16 vCPUs (AMD EPYC).", "Together these used 4.5 vCPU-hours."]}}